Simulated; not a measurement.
{"formula": "CrN", "space_group": "Pmmn", "property": "the elastic constants, and the bulk, shear and Young's moduli", "method": {"name": "small strains, starting from the crystal as relaxed in rev-vdW-DF2", "program": "VASP 6.6.1", "run_in": "rev-vdW-DF2", "as_run": ["VASP strained the relaxed crystal, in rev-vdW-DF2."], "by_quantity": ["elastic constant C₁₁, elastic constant C₁₂, elastic constant C₁₃, elastic constant C₃₃, elastic constant C₄₄, elastic constant C₆₆: rev-vdW-DF2; in the listed cell's axes, as a mean over any domains of the calculated Pmmn structure"], "in_general": "The cell is strained slightly along each independent direction, its atoms are relaxed, and the elastic constants are read from the stresses, in the ground state's own method and magnetic order. The moduli are Hill's means for a dense polycrystal at 0 K. They say how a perfect crystal gives at first, and nothing of when it yields or breaks. Our DFT code, VASP or ABINIT gives the forces and stresses, and our own scripts fit the constants to them. Outside our DFT code they also relax the atoms, and they correct VASP's stress for its cutoff."}, "notes": ["VASP strained the relaxed crystal, in rev-vdW-DF2."], "values": {"bulk_modulus_in_GPa": 262, "shear_modulus_in_GPa": 154, "Young's_modulus_in_GPa": 386}, "structure": {"origin_choice": 2, "cell": {"a": 2.984, "b": 4.06, "c": 2.837}, "sites": [["Cr", "2a", 0.25, 0.25, 0.203], ["N", "2b", 0.25, 0.75, 0.2873]], "relaxed_in": "rev-vdW-DF2", "starting_structure": "a measured one from the Crystallography Open Database"}, "notes_on_the_results": {"notes": ["Elastic constants in GPa (atoms relaxed under strains of about 2%, x along a and y in the plane of a and b): C₁₁ = 547, C₁₂ = 105, C₁₃ = 211, C₂₂ = 530, C₂₃ = 104, C₃₃ = 452, C₄₄ = 90.9, C₅₅ = 238, C₆₆ = 122.", "A polycrystal, by Hill's mean: bulk modulus 262 GPa, shear modulus 154 GPa, Young's modulus 386 GPa, Poisson's ratio 0.25."]}, "run_times": {"this_calculation": ["The learned potential PET-OMat, finite-difference Hessian to precondition DFT's relaxation, 7 runs (8 atoms): 8 to 9 s each on 4 vCPUs (AMD EPYC), summing to 59 s.", "VASP, rev-vdW-DF2 relaxation in a fixed cell for the elastic constants, 7 runs (8 atoms, 4,692 k-points, spin-polarised): from 44 min (4 steps) to 4.0 h (7 steps) on 16 vCPUs, summing to 21 h.", "Together these used 341 vCPU-hours."]}}